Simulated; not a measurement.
{"formula": "Cu12Sb4S13", "space_group": "I-43m", "property": "the elastic constants, and the bulk, shear and Young's moduli", "method": {"name": "small strains, starting from the crystal as relaxed in vdW-DF3-opt2", "program": "VASP 6.6.1", "run_in": "vdW-DF3-opt2", "as_run": ["VASP strained the relaxed crystal, in vdW-DF3-opt2."], "in_general": "The cell is strained slightly along each independent direction, its atoms are relaxed, and the elastic constants are read from the stresses, in the ground state's own method and magnetic order. The moduli are Hill's means for a dense polycrystal at 0 K. They say how a perfect crystal gives at first, and nothing of when it yields or breaks. Our DFT code, VASP or ABINIT gives the forces and stresses, and our own scripts fit the constants to them. Outside our DFT code they also relax the atoms, and they correct VASP's stress for its cutoff."}, "notes": ["VASP strained the relaxed crystal, in vdW-DF3-opt2."], "caution": "Some of these results are doubtful; see the notes after them.", "values": {"bulk_modulus_in_GPa": null, "shear_modulus_in_GPa": null, "Young's_modulus_in_GPa": null}, "structure": {"cell": {"a": 10.3}, "sites": [["Cu", "12d", 0.25, 0.5, 0], ["Cu", "12e", 0.2222, 0, 0], ["Sb", "8c", 0.2257, 0.2257, 0.2257], ["S", "2a", 0, 0, 0], ["S", "24g", 0.1164, 0.1164, 0.6347]], "relaxed_in": "vdW-DF3-opt2", "starting_structure": "a measured one from the Crystallography Open Database"}, "notes_on_the_results": {"notes": ["Stiffness: a strain of about 2% moves atoms by up to 0.44 Å, too far for the stresses to be taken as linear in it, so there are no reliable elastic constants. The crystal is very soft along that motion, or unstable. Atoms of the site Cu2 move furthest, one of them roughly along [10−1], under the strain ε₃ = −2%, ε₆ = +3%.", "A linear fit to the stresses all the same gives, in GPa, C₁₁ = 76.6, C₁₂ = 54.1, C₄₄ = 12.0 (atoms relaxed under strains of about 2%). Hill's mean of those gives a bulk modulus of 61.6 GPa and a shear modulus of 11.7 GPa. These numbers may be far off, and don't count as results."]}, "run_times": {"this_calculation": ["The learned potential PET-OMat, finite-difference Hessian to precondition DFT's relaxation, 2 runs (29 atoms): 10 s each on 4 vCPUs (Intel Xeon).", "VASP, vdW-DF3-opt2 relaxation in a fixed cell for the elastic constants, 2 runs (29 atoms, 7×7×7 k-mesh, 10 steps): 2.4 to 2.6 h each on 32 vCPUs (AMD EPYC).", "Together these used 157 vCPU-hours."]}}